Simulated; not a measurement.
{"material": "amorphous Be₁O₀.₆₁N₀.₂₆ on 4H-SiC", "family": "amorphous insulators on GaN and silicon carbide", "design": {"channel": "4H-SiC", "host": "Be", "guest": null, "share": 0.5, "nitrogen": 0.3}, "what": "one periodic stack of amorphous Be₁O₀.₆₁N₀.₂₆ and 4H-SiC(0001), with two interfaces", "formula": "Be81C120H24N24O57Si120", "method": "Quenched from the melt with the learned potential PET-MAD, and partly relaxed in r²SCAN with the channel's inner planes held. The barriers use this stack's line-up, HSE06 edges for the channel, and dielectric-dependent PBE0 edges for the vibrating glass. The channel is two mirrored halves, whose backs are capped with hydrogen and face each other across a gap.", "check_against_measurements": {"summary": "Barriers for holes were compared with 18 photoemission values from three groups, mostly of simple oxides on GaN. A change of insulator within one group's values was 0.63 eV off, against 1.03 eV for predicting no change, but among the metal oxides alone it was hardly better than predicting no change. Barriers for electrons failed the same check (1.6 eV off, no better than no change), and oxynitrides, the interface's own dipole and the other properties are unchecked.", "properties": {"barrier for holes": {"bar": "missed, with an error in a change of 0.63 eV, where 0.5 was allowed and predicting no change gives 1.03", "least_change_taken_as_resolved": "0.65 eV"}}, "failed": {"barrier for electrons": "an error in a change of 1.63 eV, against a bar of 0.50 and 1.60 for predicting no change"}}, "known_limit": "Against 12 measured cases on GaN and SiC, ten of this method's conduction edges were within about 0.8 eV, as often high as low. MgO's was about 3 eV too low, and that of an oxide of Al and Ti 1.5 eV too high. So a change in the barrier for electrons between insulators was no better than predicting none.", "caveats": ["By our own rule, a cell is partly crystallised if its cations' strongest Bragg peak is over half a perfect crystal's. Glassy ones have 0.15 to 0.4 of it, and some lie between.", "The hybrid's gaps of these glasses can miss those of real films by about 2 eV either way. Silica's is 9.9 eV against a measured 8.9 (Afanas'ev and Stesmans, 2000), and MgO's barriers on GaN are 2.3 eV for holes and 0.1 for electrons, against a measured 1.2 and 2.8 (Supardan and colleagues, 2019)."], "quench_ps": 13.8, "partly_crystallised": false, "strongest_bragg_peak_of_the_cations": 0.299, "barriers_ev": {"electrons": 1.3, "holes": 2.148}, "r2scan_gap_at_one_k_point_ev": 3.13, "largest_force_left_ev_angstrom": 0.31, "structure_from_learned_potential": {"lattice_angstrom": [[9.228, 5.328, 0.0], [-9.228, 5.328, 0.0], [0.0, 0.0, 43.717]], "sites_fractional": [["Si", 0.001, 0.4944, 0.6283], ["Si", 0.1635, 0.8361, 0.6285], ["Si", 0.998, 0.0, 0.6251], ["Si", 0.1688, 0.3298, 0.6264], ["Si", 0.3322, 0.6646, 0.625], ["Si", 0.3341, 0.1672, 0.627], ["Si", 0.4991, 0.5011, 0.6251], ["Si", 0.6671, 0.8353, 0.6272], ["Si", 0.4942, 0.9984, 0.6278], ["Si", 0.6589, 0.3326, 0.6278], ["Si", 0.8346, 0.6692, 0.6276], ["Si", 0.8276, 0.1673, 0.6268], ["C", 0.1634, 0.6661, 0.6139], ["C", 0.3299, 0.9983, 0.6125], ["C", 0.1662, 0.1648, 0.6119], ["C", 0.3307, 0.4982, 0.6111], ["C", 0.4989, 0.8332, 0.6127], ["C", 0.4982, 0.3339, 0.6113], ["C", 0.6689, 0.6689, 0.6125], ["C", 0.8317, 0.0024, 0.6123], ["C", 0.6615, 0.167, 0.6129], ["C", 0.8331, 0.4983, 0.615], ["C", 0.9983, 0.8326, 0.6122], ["C", 0.9996, 0.33, 0.6132], ["Si", 0.1658, 0.6668, 0.5698], ["Si", 0.3326, 0.9995, 0.5696], ["Si", 0.1669, 0.1665, 0.569], ["Si", 0.3327, 0.4993, 0.5687], ["Si", 0.5, 0.8336, 0.5694], ["Si", 0.4997, 0.3329, 0.569], ["Si", 0.6676, 0.6674, 0.5694], ["Si", 0.8328, 0.0004, 0.5692], ["Si", 0.6651, 0.1667, 0.5696], ["Si", 0.8331, 0.4996, 0.5701], ["Si", 0.9999, 0.833, 0.5692], ["Si", 1.0, 0.3327, 0.5695], ["C", 0.1667, 0.5, 0.555], ["C", 0.3333, 0.8333, 0.555], ["C", 0.1667, 1.0, 0.555], ["C", 0.3333, 0.3333, 0.555], ["C", 0.5, 0.6667, 0.555], ["C", 0.5, 0.1667, 0.555], ["C", 0.6667, 0.5, 0.555], ["C", 0.8333, 0.8333, 0.555], ["C", 0.6667, 1.0, 0.555], ["C", 0.8333, 0.3333, 0.555], ["C", 0.0, 0.6667, 0.555], ["C", 0.0, 0.1667, 0.555], ["Si", 0.1667, 0.5, 0.5117], ["Si", 0.3333, 0.8333, 0.5117], ["Si", 0.1667, 1.0, 0.5117], ["Si", 0.3333, 0.3333, 0.5117], ["Si", 0.5, 0.6667, 0.5117], ["Si", 0.5, 0.1667, 0.5117], ["Si", 0.6667, 0.5, 0.5117], ["Si", 0.8333, 0.8333, 0.5117], ["Si", 0.6667, 1.0, 0.5117], ["Si", 0.8333, 0.3333, 0.5117], ["Si", 0.0, 0.6667, 0.5117], ["Si", 0.0, 0.1667, 0.5117], ["C", 0.1667, 0.6667, 0.4972], ["C", 0.3333, 0.0, 0.4972], ["C", 0.1667, 0.1667, 0.4972], ["C", 0.3333, 0.5, 0.4972], ["C", 0.5, 0.8333, 0.4972], ["C", 0.5, 0.3333, 0.4972], ["C", 0.6667, 0.6667, 0.4972], ["C", 0.8333, 0.0, 0.4972], ["C", 0.6667, 0.1667, 0.4972], ["C", 0.8333, 0.5, 0.4972], ["C", 0.0, 0.8333, 0.4972], ["C", 0.0, 0.3333, 0.4972], ["Si", 0.1667, 0.6667, 0.4541], ["Si", 0.3333, 0.0, 0.4541], ["Si", 0.1667, 0.1667, 0.4541], ["Si", 0.3333, 0.5, 0.4541], ["Si", 0.5, 0.8333, 0.4541], ["Si", 0.5, 0.3333, 0.4541], ["Si", 0.6667, 0.6667, 0.4541], ["Si", 0.8333, 0.0, 0.4541], ["Si", 0.6667, 0.1667, 0.4541], ["Si", 0.8333, 0.5, 0.4541], ["Si", 0.0, 0.8333, 0.4541], ["Si", 0.0, 0.3333, 0.4541], ["C", 1.0, 0.5, 0.4398], ["C", 0.1667, 0.8333, 0.4398], ["C", 0.0, 0.0, 0.4398], ["C", 0.1667, 0.3333, 0.4398], ["C", 0.3333, 0.6667, 0.4398], ["C", 0.3333, 0.1667, 0.4398], ["C", 0.5, 0.5, 0.4398], ["C", 0.6667, 0.8333, 0.4398], ["C", 0.5, 1.0, 0.4398], ["C", 0.6667, 0.3333, 0.4398], ["C", 0.8333, 0.6667, 0.4398], ["C", 0.8333, 0.1667, 0.4398], ["Si", 1.0, 0.5, 0.3965], ["Si", 0.1667, 0.8333, 0.3965], ["Si", 0.0, 0.0, 0.3965], ["Si", 0.1667, 0.3333, 0.3965], ["Si", 0.3333, 0.6667, 0.3965], ["Si", 0.3333, 0.1667, 0.3965], ["Si", 0.5, 0.5, 0.3965], ["Si", 0.6667, 0.8333, 0.3965], ["Si", 0.5, 1.0, 0.3965], ["Si", 0.6667, 0.3333, 0.3965], ["Si", 0.8333, 0.6667, 0.3965], ["Si", 0.8333, 0.1667, 0.3965], ["C", 0.1667, 0.6667, 0.382], ["C", 0.3333, 0.0, 0.382], ["C", 0.1667, 0.1667, 0.382], ["C", 0.3333, 0.5, 0.382], ["C", 0.5, 0.8333, 0.382], ["C", 0.5, 0.3333, 0.382], ["C", 0.6667, 0.6667, 0.382], ["C", 0.8333, 0.0, 0.382], ["C", 0.6667, 0.1667, 0.382], ["C", 0.8333, 0.5, 0.382], ["C", 0.0, 0.8333, 0.382], ["C", 0.0, 0.3333, 0.382], ["H", 0.1667, 0.6667, 0.3576], ["H", 0.3333, 0.0, 0.3576], ["H", 0.1667, 0.1667, 0.3576], ["H", 0.3333, 0.5, 0.3576], ["H", 0.5, 0.8333, 0.3576], ["H", 0.5, 0.3333, 0.3576], ["H", 0.6667, 0.6667, 0.3576], ["H", 0.8333, 0.0, 0.3576], ["H", 0.6667, 0.1667, 0.3576], ["H", 0.8333, 0.5, 0.3576], ["H", 0.0, 0.8333, 0.3576], ["H", 0.0, 0.3333, 0.3576], ["Si", 0.9975, 0.5043, 0.9998], ["Si", 0.1742, 0.836, 0.9995], ["Si", 0.0062, 0.007, 0.9992], ["Si", 0.1651, 0.3374, 0.0004], ["Si", 0.3332, 0.664, 0.002], ["Si", 0.3385, 0.1681, 0.001], ["Si", 0.4982, 0.4998, 0.9993], ["Si", 0.6615, 0.832, 0.9993], ["Si", 0.5076, 0.0034, 0.0001], ["Si", 0.669, 0.3413, 0.0009], ["Si", 0.835, 0.6773, 0.9971], ["Si", 0.835, 0.1747, 0.9988], ["C", 0.1667, 0.6669, 0.0146], ["C", 0.3388, 0.0024, 0.0144], ["C", 0.1704, 0.1706, 0.0141], ["C", 0.3337, 0.4989, 0.0156], ["C", 0.4998, 0.835, 0.0151], ["C", 0.501, 0.3361, 0.0147], ["C", 0.6662, 0.6685, 0.0137], ["C", 0.8333, 0.0028, 0.0118], ["C", 0.6692, 0.1727, 0.0142], ["C", 0.8335, 0.5087, 0.0139], ["C", 0.0039, 0.8382, 0.013], ["C", 0.9984, 0.3368, 0.0147], ["Si", 0.1663, 0.6665, 0.0576], ["Si", 0.3342, 0.0001, 0.0576], ["Si", 0.1673, 0.1671, 0.0575], ["Si", 0.3335, 0.4996, 0.058], ["Si", 0.5, 0.8336, 0.0579], ["Si", 0.5001, 0.334, 0.0578], ["Si", 0.6667, 0.6669, 0.0571], ["Si", 0.8333, 0.0004, 0.0567], ["Si", 0.6673, 0.1679, 0.0576], ["Si", 0.8334, 0.5022, 0.0572], ["Si", 0.0003, 0.8338, 0.0568], ["Si", 0.9995, 0.334, 0.0575], ["C", 0.1667, 0.5, 0.0719], ["C", 0.3333, 0.8333, 0.0719], ["C", 0.1667, 1.0, 0.0719], ["C", 0.3333, 0.3333, 0.0719], ["C", 0.5, 0.6667, 0.0719], ["C", 0.5, 0.1667, 0.0719], ["C", 0.6667, 0.5, 0.0719], ["C", 0.8333, 0.8333, 0.0719], ["C", 0.6667, 1.0, 0.0719], ["C", 0.8333, 0.3333, 0.0719], ["C", 0.0, 0.6667, 0.0719], ["C", 0.0, 0.1667, 0.0719], ["Si", 0.1667, 0.5, 0.1152], ["Si", 0.3333, 0.8333, 0.1152], ["Si", 0.1667, 1.0, 0.1152], ["Si", 0.3333, 0.3333, 0.1152], ["Si", 0.5, 0.6667, 0.1152], ["Si", 0.5, 0.1667, 0.1152], ["Si", 0.6667, 0.5, 0.1152], ["Si", 0.8333, 0.8333, 0.1152], ["Si", 0.6667, 1.0, 0.1152], ["Si", 0.8333, 0.3333, 0.1152], ["Si", 0.0, 0.6667, 0.1152], ["Si", 0.0, 0.1667, 0.1152], ["C", 0.1667, 0.6667, 0.1296], ["C", 0.3333, 0.0, 0.1296], ["C", 0.1667, 0.1667, 0.1296], ["C", 0.3333, 0.5, 0.1296], ["C", 0.5, 0.8333, 0.1296], ["C", 0.5, 0.3333, 0.1296], ["C", 0.6667, 0.6667, 0.1296], ["C", 0.8333, 0.0, 0.1296], ["C", 0.6667, 0.1667, 0.1296], ["C", 0.8333, 0.5, 0.1296], ["C", 0.0, 0.8333, 0.1296], ["C", 0.0, 0.3333, 0.1296], ["Si", 0.1667, 0.6667, 0.1728], ["Si", 0.3333, 0.0, 0.1728], ["Si", 0.1667, 0.1667, 0.1728], ["Si", 0.3333, 0.5, 0.1728], ["Si", 0.5, 0.8333, 0.1728], ["Si", 0.5, 0.3333, 0.1728], ["Si", 0.6667, 0.6667, 0.1728], ["Si", 0.8333, 0.0, 0.1728], ["Si", 0.6667, 0.1667, 0.1728], ["Si", 0.8333, 0.5, 0.1728], ["Si", 0.0, 0.8333, 0.1728], ["Si", 0.0, 0.3333, 0.1728], ["C", 1.0, 0.5, 0.1871], ["C", 0.1667, 0.8333, 0.1871], ["C", 0.0, 0.0, 0.1871], ["C", 0.1667, 0.3333, 0.1871], ["C", 0.3333, 0.6667, 0.1871], ["C", 0.3333, 0.1667, 0.1871], ["C", 0.5, 0.5, 0.1871], ["C", 0.6667, 0.8333, 0.1871], ["C", 0.5, 1.0, 0.1871], ["C", 0.6667, 0.3333, 0.1871], ["C", 0.8333, 0.6667, 0.1871], ["C", 0.8333, 0.1667, 0.1871], ["Si", 1.0, 0.5, 0.2304], ["Si", 0.1667, 0.8333, 0.2304], ["Si", 0.0, 0.0, 0.2304], ["Si", 0.1667, 0.3333, 0.2304], ["Si", 0.3333, 0.6667, 0.2304], ["Si", 0.3333, 0.1667, 0.2304], ["Si", 0.5, 0.5, 0.2304], ["Si", 0.6667, 0.8333, 0.2304], ["Si", 0.5, 1.0, 0.2304], ["Si", 0.6667, 0.3333, 0.2304], ["Si", 0.8333, 0.6667, 0.2304], ["Si", 0.8333, 0.1667, 0.2304], ["C", 0.1667, 0.6667, 0.2448], ["C", 0.3333, 0.0, 0.2448], ["C", 0.1667, 0.1667, 0.2448], ["C", 0.3333, 0.5, 0.2448], ["C", 0.5, 0.8333, 0.2448], ["C", 0.5, 0.3333, 0.2448], ["C", 0.6667, 0.6667, 0.2448], ["C", 0.8333, 0.0, 0.2448], ["C", 0.6667, 0.1667, 0.2448], ["C", 0.8333, 0.5, 0.2448], ["C", 0.0, 0.8333, 0.2448], ["C", 0.0, 0.3333, 0.2448], ["H", 0.1667, 0.6667, 0.2693], ["H", 0.3333, 0.0, 0.2693], ["H", 0.1667, 0.1667, 0.2693], ["H", 0.3333, 0.5, 0.2693], ["H", 0.5, 0.8333, 0.2693], ["H", 0.5, 0.3333, 0.2693], ["H", 0.6667, 0.6667, 0.2693], ["H", 0.8333, 0.0, 0.2693], ["H", 0.6667, 0.1667, 0.2693], ["H", 0.8333, 0.5, 0.2693], ["H", 0.0, 0.8333, 0.2693], ["H", 0.0, 0.3333, 0.2693], ["O", 0.055, 0.3656, 0.7628], ["O", 0.3069, 0.9814, 0.9127], ["Be", 0.1715, 0.034, 0.6781], ["Be", 0.3243, 0.9525, 0.8038], ["Be", 0.1409, 0.5275, 0.7468], ["Be", 0.4639, 0.1242, 0.7539], ["O", 0.8164, 0.3313, 0.8054], ["O", 0.7781, 0.812, 0.8604], ["O", 0.0325, 0.3843, 0.9114], ["O", 0.9979, 0.9938, 0.663], ["Be", 0.9045, 0.3035, 0.6893], ["Be", 0.0891, 0.4671, 0.8445], ["O", 0.8065, 0.1674, 0.6645], ["Be", 0.3625, 0.5296, 0.7724], ["N", 0.3354, 0.173, 0.6663], ["O", 0.3941, 0.9463, 0.7701], ["Be", 0.6511, 0.6736, 0.9502], ["O", 0.2366, 0.7739, 0.8098], ["O", 0.353, 0.1544, 0.8647], ["Be", 0.5101, 0.7034, 0.8341], ["Be", 0.4875, 0.1668, 0.6791], ["Be", 0.5533, 0.9867, 0.8316], ["N", 0.1575, 0.3435, 0.9614], ["Be", 0.0009, 0.7152, 0.6831], ["Be", 0.1843, 0.3596, 0.9003], ["Be", 0.6697, 0.3415, 0.7872], ["O", 0.4994, 0.3374, 0.912], ["O", 0.8491, 0.6774, 0.6661], ["Be", 0.1349, 0.1932, 0.9449], ["N", 0.8284, 0.7044, 0.9573], ["O", 0.7481, 0.5539, 0.8449], ["Be", 0.827, 0.5128, 0.8702], ["Be", 0.8052, 0.6855, 0.708], ["O", 0.2235, 0.0311, 0.8076], ["Be", 0.1691, 0.632, 0.7883], ["Be", 0.851, 0.1514, 0.8285], ["Be", 0.0358, 0.7172, 0.7463], ["Be", 0.6105, 0.6603, 0.7825], ["N", 0.4146, 0.7951, 0.915], ["Be", 0.0783, 0.204, 0.845], ["O", 0.5972, 0.6272, 0.8183], ["O", 0.113, 0.4892, 0.8107], ["Be", 0.6741, 0.1473, 0.8789], ["Be", 0.6759, 0.2308, 0.7315], ["Be", 0.5011, 0.3279, 0.9499], ["N", 0.6757, 0.8484, 0.6664], ["Be", 0.3176, 0.0006, 0.8781], ["O", 0.2863, 0.3887, 0.7917], ["O", 0.8336, 0.3382, 0.7215], ["Be", 0.8206, 0.4548, 0.9446], ["Be", 0.2867, 0.0056, 0.9466], ["Be", 0.3482, 0.6865, 0.7263], ["O", 0.1073, 0.6928, 0.9113], ["N", 0.189, 0.8398, 0.9606], ["O", 0.6694, 0.1932, 0.913], ["Be", 0.479, 0.526, 0.7231], ["Be", 0.4993, 0.851, 0.8836], ["O", 0.8349, 0.1346, 0.7627], ["O", 0.8388, 0.2013, 0.8607], ["Be", 0.6763, 0.1333, 0.9445], ["O", 0.3499, 0.8469, 0.7148], ["O", 0.7398, 0.4672, 0.7619], ["O", 0.4931, 0.6803, 0.7121], ["N", 0.984, 0.5057, 0.9603], ["O", 0.704, 0.8226, 0.7759], ["N", 0.496, 0.5042, 0.6639], ["Be", 0.1651, 0.7659, 0.8393], ["Be", 0.5026, 0.2094, 0.8407], ["N", 0.1915, 0.2099, 0.9099], ["Be", 0.9333, 0.2588, 0.7391], ["O", 0.9922, 0.2454, 0.7075], ["O", 0.5192, 0.1444, 0.7163], ["N", 0.487, 0.0015, 0.6672], ["N", 0.9639, 0.4826, 0.8618], ["Be", 0.0933, 0.8246, 0.8954], ["Be", 0.8358, 0.894, 0.7541], ["O", 0.3321, 0.6506, 0.663], ["Be", 0.3455, 0.2308, 0.8962], ["O", 0.5681, 0.9931, 0.867], ["O", 0.3408, 0.4957, 0.9129], ["Be", 0.8123, 0.3369, 0.8432], ["Be", 0.2854, 0.8812, 0.7436], ["O", 0.1445, 0.1048, 0.7094], ["Be", 0.4813, 0.8107, 0.9487], ["O", 0.6336, 0.334, 0.6659], ["Be", 0.4871, 0.6542, 0.676], ["N", 0.3131, 0.6488, 0.7653], ["Be", 0.3169, 0.8721, 0.6806], ["N", 0.4931, 0.4905, 0.9596], ["O", 0.1242, 0.3516, 0.8621], ["Be", 0.9711, 0.4385, 0.7871], ["Be", 0.6413, 0.7257, 0.8828], ["Be", 0.8774, 0.4949, 0.7405], ["O", 0.0162, 0.4757, 0.6663], ["O", 0.0267, 0.025, 0.9609], ["O", 0.3474, 0.6536, 0.9649], ["Be", 0.5081, 0.9885, 0.7073], ["O", 0.6645, 0.3519, 0.9624], ["Be", 0.4151, 0.3636, 0.7796], ["Be", 0.929, 0.8998, 0.8726], ["Be", 0.6356, 0.4999, 0.7466], ["N", 0.4937, 0.7029, 0.869], ["N", 0.5117, 0.526, 0.7611], ["N", 0.0011, 0.0118, 0.7642], ["Be", 0.131, 0.3601, 0.7941], ["Be", 0.9704, 0.33, 0.8789], ["O", 0.656, 0.2837, 0.8616], ["O", 0.9363, 0.6558, 0.7167], ["Be", 0.3207, 0.4941, 0.9509], ["Be", 0.9915, 0.5255, 0.9004], ["Be", 0.9542, 0.8726, 0.9424], ["Be", 0.6528, 0.3275, 0.9009], ["O", 0.1885, 0.3292, 0.6644], ["Be", 0.3512, 0.345, 0.6767], ["O", 0.6458, 0.9805, 0.7124], ["Be", 0.8441, 0.8952, 0.68], ["Be", 0.015, 0.3666, 0.9476], ["O", 0.6473, 0.6428, 0.9122], ["Be", 0.7945, 0.637, 0.9213], ["O", 0.0032, 0.1959, 0.8131], ["O", 0.1977, 0.5592, 0.7137], ["O", 0.1438, 0.8792, 0.749], ["N", 0.8114, 0.5001, 0.9084], ["N", 0.1676, 0.8744, 0.8616], ["O", 0.6306, 0.807, 0.9614], ["N", 0.5174, 0.3238, 0.8095], ["O", 0.8324, 0.196, 0.961], ["Be", 0.1782, 0.5396, 0.6804], ["Be", 0.6553, 0.9043, 0.7961], ["Be", 0.1532, 0.0133, 0.7716], ["Be", 0.3856, 0.7961, 0.7858], ["O", 0.359, 0.1661, 0.9626], ["Be", 0.7372, 0.6871, 0.8395], ["O", 0.0574, 0.0565, 0.8581], ["Be", 0.6032, 0.4752, 0.8256], ["O", 0.3487, 0.366, 0.7129], ["Be", 0.3694, 0.1752, 0.7972], ["Be", 0.6704, 0.0086, 0.6768], ["O", 0.6506, 0.5379, 0.7119], ["Be", 0.6537, 0.8374, 0.7086], ["Be", 0.3944, 0.6497, 0.8993], ["Be", 0.2888, 0.2194, 0.7299], ["O", 0.5366, 1.0, 0.9626], ["Be", 0.0078, 0.9917, 0.7281], ["Be", 0.0828, 0.6759, 0.9472], ["O", 0.6275, 0.1986, 0.7663], ["Be", 0.1127, 0.2318, 0.6946], ["N", 0.9848, 0.8867, 0.9058], ["Be", 0.2826, 0.8214, 0.9219], ["N", 0.3474, 0.1858, 0.7609], ["O", 0.4601, 0.0566, 0.8235], ["N", 0.8312, 0.8529, 0.7165], ["O", 0.5029, 0.8187, 0.8119], ["Be", 0.6135, 0.4666, 0.6793], ["Be", 0.7399, 0.1696, 0.7839], ["N", 0.0268, 0.5806, 0.7637], ["Be", 0.1861, 0.0219, 0.8438], ["Be", 0.9564, 0.1175, 0.7789], ["Be", 0.4922, 0.4881, 0.92], ["Be", 0.0886, 0.0596, 0.8961], ["N", 0.158, 0.8437, 0.6688], ["O", 0.7087, 0.0526, 0.8118]]}, "structure_after_r2scan": {"lattice_angstrom": [[9.228, 5.328, 0.0], [-9.228, 5.328, 0.0], [0.0, 0.0, 43.717]], "sites_fractional": [["Si", 0.0028, 0.5048, 0.6275], ["Si", 0.1659, 0.8372, 0.6284], ["Si", 0.9968, 0.0022, 0.6257], ["Si", 0.1685, 0.3272, 0.6277], ["Si", 0.3298, 0.6678, 0.625], ["Si", 0.3358, 0.165, 0.6273], ["Si", 0.4984, 0.4989, 0.6257], ["Si", 0.6665, 0.8311, 0.6265], ["Si", 0.4967, 0.9969, 0.6274], ["Si", 0.6605, 0.332, 0.6274], ["Si", 0.8344, 0.6687, 0.6276], ["Si", 0.8269, 0.1652, 0.6271], ["C", 0.1645, 0.6693, 0.6119], ["C", 0.3325, 0.9983, 0.6123], ["C", 0.1667, 0.1639, 0.6122], ["C", 0.3296, 0.4989, 0.6126], ["C", 0.4996, 0.832, 0.6122], ["C", 0.4984, 0.333, 0.6114], ["C", 0.668, 0.6661, 0.6123], ["C", 0.8306, 0.0014, 0.612], ["C", 0.6632, 0.1671, 0.6128], ["C", 0.8323, 0.4993, 0.6143], ["C", 0.9985, 0.8348, 0.613], ["C", 0.9999, 0.3331, 0.6153], ["Si", 0.1662, 0.6677, 0.5691], ["Si", 0.333, 0.9994, 0.5695], ["Si", 0.167, 0.166, 0.5692], ["Si", 0.3323, 0.4994, 0.5693], ["Si", 0.5, 0.8333, 0.5692], ["Si", 0.4996, 0.3328, 0.569], ["Si", 0.6674, 0.6667, 0.5693], ["Si", 0.8325, 0.0001, 0.5691], ["Si", 0.6654, 0.1666, 0.5695], ["Si", 0.8328, 0.4997, 0.5699], ["Si", 0.0, 0.8337, 0.5695], ["Si", 0.0002, 0.3333, 0.5701], ["C", 0.1667, 0.5, 0.555], ["C", 0.3333, 0.8333, 0.555], ["C", 0.1667, 1.0, 0.555], ["C", 0.3333, 0.3333, 0.555], ["C", 0.5, 0.6667, 0.555], ["C", 0.5, 0.1667, 0.555], ["C", 0.6667, 0.5, 0.555], ["C", 0.8333, 0.8333, 0.555], ["C", 0.6667, 1.0, 0.555], ["C", 0.8333, 0.3333, 0.555], ["C", 0.0, 0.6667, 0.555], ["C", 0.0, 0.1667, 0.555], ["Si", 0.1667, 0.5, 0.5117], ["Si", 0.3333, 0.8333, 0.5117], ["Si", 0.1667, 1.0, 0.5117], ["Si", 0.3333, 0.3333, 0.5117], ["Si", 0.5, 0.6667, 0.5117], ["Si", 0.5, 0.1667, 0.5117], ["Si", 0.6667, 0.5, 0.5117], ["Si", 0.8333, 0.8333, 0.5117], ["Si", 0.6667, 1.0, 0.5117], ["Si", 0.8333, 0.3333, 0.5117], ["Si", 0.0, 0.6667, 0.5117], ["Si", 0.0, 0.1667, 0.5117], ["C", 0.1667, 0.6667, 0.4972], ["C", 0.3333, 0.0, 0.4972], ["C", 0.1667, 0.1667, 0.4972], ["C", 0.3333, 0.5, 0.4972], ["C", 0.5, 0.8333, 0.4972], ["C", 0.5, 0.3333, 0.4972], ["C", 0.6667, 0.6667, 0.4972], ["C", 0.8333, 0.0, 0.4972], ["C", 0.6667, 0.1667, 0.4972], ["C", 0.8333, 0.5, 0.4972], ["C", 0.0, 0.8333, 0.4972], ["C", 0.0, 0.3333, 0.4972], ["Si", 0.1667, 0.6667, 0.4541], ["Si", 0.3333, 0.0, 0.4541], ["Si", 0.1667, 0.1667, 0.4541], ["Si", 0.3333, 0.5, 0.4541], ["Si", 0.5, 0.8333, 0.4541], ["Si", 0.5, 0.3333, 0.4541], ["Si", 0.6667, 0.6667, 0.4541], ["Si", 0.8333, 0.0, 0.4541], ["Si", 0.6667, 0.1667, 0.4541], ["Si", 0.8333, 0.5, 0.4541], ["Si", 0.0, 0.8333, 0.4541], ["Si", 0.0, 0.3333, 0.4541], ["C", 1.0, 0.5, 0.4398], ["C", 0.1667, 0.8333, 0.4398], ["C", 0.0, 0.0, 0.4398], ["C", 0.1667, 0.3333, 0.4398], ["C", 0.3333, 0.6667, 0.4398], ["C", 0.3333, 0.1667, 0.4398], ["C", 0.5, 0.5, 0.4398], ["C", 0.6667, 0.8333, 0.4398], ["C", 0.5, 1.0, 0.4398], ["C", 0.6667, 0.3333, 0.4398], ["C", 0.8333, 0.6667, 0.4398], ["C", 0.8333, 0.1667, 0.4398], ["Si", 1.0, 0.5, 0.3965], ["Si", 0.1667, 0.8333, 0.3965], ["Si", 0.0, 0.0, 0.3965], ["Si", 0.1667, 0.3333, 0.3965], ["Si", 0.3333, 0.6667, 0.3965], ["Si", 0.3333, 0.1667, 0.3965], ["Si", 0.5, 0.5, 0.3965], ["Si", 0.6667, 0.8333, 0.3965], ["Si", 0.5, 1.0, 0.3965], ["Si", 0.6667, 0.3333, 0.3965], ["Si", 0.8333, 0.6667, 0.3965], ["Si", 0.8333, 0.1667, 0.3965], ["C", 0.1667, 0.6667, 0.382], ["C", 0.3333, 0.0, 0.382], ["C", 0.1667, 0.1667, 0.382], ["C", 0.3333, 0.5, 0.382], ["C", 0.5, 0.8333, 0.382], ["C", 0.5, 0.3333, 0.382], ["C", 0.6667, 0.6667, 0.382], ["C", 0.8333, 0.0, 0.382], ["C", 0.6667, 0.1667, 0.382], ["C", 0.8333, 0.5, 0.382], ["C", 0.0, 0.8333, 0.382], ["C", 0.0, 0.3333, 0.382], ["H", 0.1667, 0.6667, 0.3576], ["H", 0.3333, 0.0, 0.3576], ["H", 0.1667, 0.1667, 0.3576], ["H", 0.3333, 0.5, 0.3576], ["H", 0.5, 0.8333, 0.3576], ["H", 0.5, 0.3333, 0.3576], ["H", 0.6667, 0.6667, 0.3576], ["H", 0.8333, 0.0, 0.3576], ["H", 0.6667, 0.1667, 0.3576], ["H", 0.8333, 0.5, 0.3576], ["H", 0.0, 0.8333, 0.3576], ["H", 0.0, 0.3333, 0.3576], ["Si", 0.9983, 0.5008, 0.9999], ["Si", 0.1722, 0.833, 0.9997], ["Si", 0.006, 0.0037, 0.9993], ["Si", 0.1654, 0.3338, 0.0003], ["Si", 0.3333, 0.6612, 0.0019], ["Si", 0.3386, 0.1644, 0.001], ["Si", 0.4989, 0.4968, 0.9993], ["Si", 0.6625, 0.8291, 0.9995], ["Si", 0.5071, 0.9996, 0.0003], ["Si", 0.6695, 0.3373, 0.0011], ["Si", 0.8356, 0.6735, 0.9973], ["Si", 0.8346, 0.1708, 0.9989], ["C", 0.1673, 0.6648, 0.0146], ["C", 0.3385, 0.9992, 0.0144], ["C", 0.1708, 0.1676, 0.014], ["C", 0.334, 0.4965, 0.0155], ["C", 0.5001, 0.8318, 0.015], ["C", 0.5014, 0.3329, 0.0147], ["C", 0.6668, 0.6657, 0.0138], ["C", 0.8337, 0.0, 0.0118], ["C", 0.6689, 0.1693, 0.0143], ["C", 0.834, 0.505, 0.014], ["C", 0.0033, 0.8356, 0.0134], ["C", 0.999, 0.3335, 0.0147], ["Si", 0.1664, 0.666, 0.0576], ["Si", 0.3342, 0.9996, 0.0576], ["Si", 0.1675, 0.1667, 0.0574], ["Si", 0.3334, 0.499, 0.0579], ["Si", 0.4999, 0.833, 0.0579], ["Si", 0.5, 0.3334, 0.0578], ["Si", 0.6666, 0.6662, 0.0571], ["Si", 0.8333, 0.9998, 0.0567], ["Si", 0.6671, 0.1673, 0.0576], ["Si", 0.8334, 0.5015, 0.0573], ["Si", 0.0001, 0.8333, 0.0569], ["Si", 0.9995, 0.3334, 0.0575], ["C", 0.1667, 0.5, 0.0719], ["C", 0.3333, 0.8333, 0.0719], ["C", 0.1667, 1.0, 0.0719], ["C", 0.3333, 0.3333, 0.0719], ["C", 0.5, 0.6667, 0.0719], ["C", 0.5, 0.1667, 0.0719], ["C", 0.6667, 0.5, 0.0719], ["C", 0.8333, 0.8333, 0.0719], ["C", 0.6667, 1.0, 0.0719], ["C", 0.8333, 0.3333, 0.0719], ["C", 0.0, 0.6667, 0.0719], ["C", 0.0, 0.1667, 0.0719], ["Si", 0.1667, 0.5, 0.1152], ["Si", 0.3333, 0.8333, 0.1152], ["Si", 0.1667, 1.0, 0.1152], ["Si", 0.3333, 0.3333, 0.1152], ["Si", 0.5, 0.6667, 0.1152], ["Si", 0.5, 0.1667, 0.1152], ["Si", 0.6667, 0.5, 0.1152], ["Si", 0.8333, 0.8333, 0.1152], ["Si", 0.6667, 1.0, 0.1152], ["Si", 0.8333, 0.3333, 0.1152], ["Si", 0.0, 0.6667, 0.1152], ["Si", 0.0, 0.1667, 0.1152], ["C", 0.1667, 0.6667, 0.1296], ["C", 0.3333, 0.0, 0.1296], ["C", 0.1667, 0.1667, 0.1296], ["C", 0.3333, 0.5, 0.1296], ["C", 0.5, 0.8333, 0.1296], ["C", 0.5, 0.3333, 0.1296], ["C", 0.6667, 0.6667, 0.1296], ["C", 0.8333, 0.0, 0.1296], ["C", 0.6667, 0.1667, 0.1296], ["C", 0.8333, 0.5, 0.1296], ["C", 0.0, 0.8333, 0.1296], ["C", 0.0, 0.3333, 0.1296], ["Si", 0.1667, 0.6667, 0.1728], ["Si", 0.3333, 0.0, 0.1728], ["Si", 0.1667, 0.1667, 0.1728], ["Si", 0.3333, 0.5, 0.1728], ["Si", 0.5, 0.8333, 0.1728], ["Si", 0.5, 0.3333, 0.1728], ["Si", 0.6667, 0.6667, 0.1728], ["Si", 0.8333, 0.0, 0.1728], ["Si", 0.6667, 0.1667, 0.1728], ["Si", 0.8333, 0.5, 0.1728], ["Si", 0.0, 0.8333, 0.1728], ["Si", 0.0, 0.3333, 0.1728], ["C", 1.0, 0.5, 0.1871], ["C", 0.1667, 0.8333, 0.1871], ["C", 0.0, 0.0, 0.1871], ["C", 0.1667, 0.3333, 0.1871], ["C", 0.3333, 0.6667, 0.1871], ["C", 0.3333, 0.1667, 0.1871], ["C", 0.5, 0.5, 0.1871], ["C", 0.6667, 0.8333, 0.1871], ["C", 0.5, 1.0, 0.1871], ["C", 0.6667, 0.3333, 0.1871], ["C", 0.8333, 0.6667, 0.1871], ["C", 0.8333, 0.1667, 0.1871], ["Si", 1.0, 0.5, 0.2304], ["Si", 0.1667, 0.8333, 0.2304], ["Si", 0.0, 0.0, 0.2304], ["Si", 0.1667, 0.3333, 0.2304], ["Si", 0.3333, 0.6667, 0.2304], ["Si", 0.3333, 0.1667, 0.2304], ["Si", 0.5, 0.5, 0.2304], ["Si", 0.6667, 0.8333, 0.2304], ["Si", 0.5, 1.0, 0.2304], ["Si", 0.6667, 0.3333, 0.2304], ["Si", 0.8333, 0.6667, 0.2304], ["Si", 0.8333, 0.1667, 0.2304], ["C", 0.1667, 0.6667, 0.2448], ["C", 0.3333, 0.0, 0.2448], ["C", 0.1667, 0.1667, 0.2448], ["C", 0.3333, 0.5, 0.2448], ["C", 0.5, 0.8333, 0.2448], ["C", 0.5, 0.3333, 0.2448], ["C", 0.6667, 0.6667, 0.2448], ["C", 0.8333, 0.0, 0.2448], ["C", 0.6667, 0.1667, 0.2448], ["C", 0.8333, 0.5, 0.2448], ["C", 0.0, 0.8333, 0.2448], ["C", 0.0, 0.3333, 0.2448], ["H", 0.1667, 0.6667, 0.2693], ["H", 0.3333, 0.0, 0.2693], ["H", 0.1667, 0.1667, 0.2693], ["H", 0.3333, 0.5, 0.2693], ["H", 0.5, 0.8333, 0.2693], ["H", 0.5, 0.3333, 0.2693], ["H", 0.6667, 0.6667, 0.2693], ["H", 0.8333, 0.0, 0.2693], ["H", 0.6667, 0.1667, 0.2693], ["H", 0.8333, 0.5, 0.2693], ["H", 0.0, 0.8333, 0.2693], ["H", 0.0, 0.3333, 0.2693], ["O", 0.0657, 0.346, 0.7621], ["O", 0.3133, 0.9708, 0.9127], ["Be", 0.2073, 0.0146, 0.6807], ["Be", 0.3193, 0.9324, 0.8028], ["Be", 0.1429, 0.5072, 0.7461], ["Be", 0.4651, 0.1053, 0.754], ["O", 0.8206, 0.3194, 0.8052], ["O", 0.7857, 0.8064, 0.8607], ["O", 0.0346, 0.3766, 0.9114], ["O", 0.9853, 0.0061, 0.6639], ["Be", 0.8718, 0.229, 0.6952], ["Be", 0.092, 0.4521, 0.8443], ["O", 0.7991, 0.1472, 0.6647], ["Be", 0.3675, 0.5138, 0.7726], ["N", 0.3453, 0.166, 0.6665], ["O", 0.3928, 0.9268, 0.769], ["Be", 0.656, 0.6701, 0.9503], ["O", 0.2338, 0.7565, 0.8092], ["O", 0.3668, 0.1475, 0.8651], ["Be", 0.5132, 0.6951, 0.8333], ["Be", 0.4954, 0.158, 0.6787], ["Be", 0.5484, 0.9799, 0.8306], ["N", 0.1608, 0.3384, 0.9611], ["Be", 0.0068, 0.677, 0.6802], ["Be", 0.1897, 0.3495, 0.9003], ["Be", 0.6737, 0.3277, 0.7867], ["O", 0.505, 0.3332, 0.9121], ["O", 0.853, 0.6769, 0.666], ["Be", 0.1395, 0.1864, 0.945], ["N", 0.8303, 0.6985, 0.9575], ["O", 0.7558, 0.5498, 0.8448], ["Be", 0.8292, 0.501, 0.87], ["Be", 0.8141, 0.672, 0.7063], ["O", 0.2237, 0.0141, 0.8079], ["Be", 0.1711, 0.6152, 0.7876], ["Be", 0.8515, 0.13, 0.8307], ["Be", 0.0367, 0.697, 0.7452], ["Be", 0.6151, 0.651, 0.7822], ["N", 0.4243, 0.7875, 0.9148], ["Be", 0.086, 0.1902, 0.8456], ["O", 0.6039, 0.6217, 0.8182], ["O", 0.1144, 0.4719, 0.8103], ["Be", 0.6691, 0.1386, 0.879], ["Be", 0.6763, 0.2148, 0.7325], ["Be", 0.5038, 0.3234, 0.9502], ["N", 0.671, 0.8302, 0.6662], ["Be", 0.3412, 0.9928, 0.8776], ["O", 0.2936, 0.3769, 0.7932], ["O", 0.8336, 0.31, 0.7216], ["Be", 0.8246, 0.4501, 0.945], ["Be", 0.2915, 0.9981, 0.9465], ["Be", 0.352, 0.6714, 0.7257], ["O", 0.117, 0.6839, 0.9113], ["N", 0.1836, 0.8354, 0.9607], ["O", 0.668, 0.1844, 0.913], ["Be", 0.4839, 0.5127, 0.7235], ["Be", 0.4993, 0.845, 0.8828], ["O", 0.8403, 0.1145, 0.7652], ["O", 0.8368, 0.1859, 0.862], ["Be", 0.6755, 0.1268, 0.9448], ["O", 0.3536, 0.8298, 0.7141], ["O", 0.7415, 0.4454, 0.76], ["O", 0.5022, 0.6714, 0.7128], ["N", 0.9879, 0.5012, 0.9603], ["O", 0.7066, 0.8139, 0.7754], ["N", 0.496, 0.4979, 0.6645], ["Be", 0.1692, 0.7519, 0.8394], ["Be", 0.5105, 0.2078, 0.8409], ["N", 0.1977, 0.2009, 0.9101], ["Be", 0.9472, 0.2272, 0.7411], ["O", 0.98, 0.1917, 0.7087], ["O", 0.5209, 0.1309, 0.7166], ["N", 0.4946, 0.9917, 0.6669], ["N", 0.9673, 0.4697, 0.8616], ["Be", 0.1089, 0.8201, 0.8956], ["Be", 0.8419, 0.8852, 0.754], ["O", 0.3199, 0.6758, 0.6632], ["Be", 0.3528, 0.2219, 0.8963], ["O", 0.5419, 0.9874, 0.8666], ["O", 0.3449, 0.4887, 0.9125], ["Be", 0.817, 0.3268, 0.843], ["Be", 0.2852, 0.8637, 0.742], ["O", 0.1541, 0.0765, 0.7089], ["Be", 0.4845, 0.8034, 0.949], ["O", 0.637, 0.3275, 0.6657], ["Be", 0.5274, 0.6594, 0.6775], ["N", 0.316, 0.6315, 0.7649], ["Be", 0.3237, 0.8354, 0.6774], ["N", 0.4954, 0.4864, 0.9595], ["O", 0.1269, 0.3379, 0.8625], ["Be", 0.9729, 0.4228, 0.7873], ["Be", 0.6475, 0.7205, 0.8826], ["Be", 0.8804, 0.4747, 0.7389], ["O", 0.0249, 0.5329, 0.6655], ["O", 0.0291, 0.0191, 0.9609], ["O", 0.3477, 0.6492, 0.9647], ["Be", 0.5072, 0.9759, 0.707], ["O", 0.6666, 0.3484, 0.9625], ["Be", 0.419, 0.3457, 0.781], ["Be", 0.9371, 0.8882, 0.8731], ["Be", 0.641, 0.4869, 0.7461], ["N", 0.5002, 0.6997, 0.8685], ["N", 0.5178, 0.5127, 0.7615], ["N", 0.0077, 0.9956, 0.7647], ["Be", 0.1383, 0.3474, 0.7939], ["Be", 0.9718, 0.3183, 0.8792], ["O", 0.6635, 0.2792, 0.8614], ["O", 0.9384, 0.6327, 0.7156], ["Be", 0.3236, 0.4891, 0.9507], ["Be", 0.9972, 0.5161, 0.9005], ["Be", 0.9648, 0.864, 0.943], ["Be", 0.6573, 0.3229, 0.9018], ["O", 0.1818, 0.3071, 0.6653], ["Be", 0.345, 0.3345, 0.6782], ["O", 0.648, 0.9702, 0.7123], ["Be", 0.8416, 0.8803, 0.6801], ["Be", 0.0207, 0.3637, 0.9475], ["O", 0.6513, 0.6375, 0.9121], ["Be", 0.7992, 0.6318, 0.9212], ["O", 0.0035, 0.1758, 0.8148], ["O", 0.1986, 0.5443, 0.7129], ["O", 0.143, 0.8601, 0.7479], ["N", 0.8164, 0.4933, 0.9084], ["N", 0.1835, 0.8654, 0.8618], ["O", 0.6327, 0.8017, 0.9616], ["N", 0.5275, 0.3183, 0.8096], ["O", 0.831, 0.1899, 0.9612], ["Be", 0.1734, 0.5595, 0.6805], ["Be", 0.6572, 0.8955, 0.7959], ["Be", 0.1645, 0.0073, 0.772], ["Be", 0.3904, 0.7818, 0.7841], ["O", 0.3613, 0.1611, 0.9625], ["Be", 0.7445, 0.6828, 0.8392], ["O", 0.0682, 0.0437, 0.8586], ["Be", 0.6121, 0.4709, 0.8251], ["O", 0.3605, 0.3532, 0.7141], ["Be", 0.3882, 0.1549, 0.7983], ["Be", 0.6587, 0.985, 0.676], ["O", 0.6557, 0.5277, 0.7116], ["Be", 0.6621, 0.8304, 0.7125], ["Be", 0.4016, 0.6424, 0.8989], ["Be", 0.2936, 0.2042, 0.73], ["O", 0.5351, 0.9947, 0.9627], ["Be", 0.0202, 0.9644, 0.7288], ["Be", 0.0894, 0.6702, 0.9472], ["O", 0.6293, 0.1789, 0.767], ["Be", 0.0759, 0.1588, 0.6875], ["N", 0.9942, 0.8756, 0.9061], ["Be", 0.2911, 0.8118, 0.9201], ["N", 0.35, 0.1677, 0.7619], ["O", 0.4619, 0.0551, 0.8195], ["N", 0.8343, 0.8385, 0.7168], ["O", 0.5036, 0.8091, 0.8112], ["Be", 0.6088, 0.452, 0.6797], ["Be", 0.7462, 0.157, 0.7851], ["N", 0.0279, 0.5599, 0.7631], ["Be", 0.1944, 0.0077, 0.844], ["Be", 0.9609, 0.0951, 0.7815], ["Be", 0.4969, 0.4834, 0.9201], ["Be", 0.0982, 0.0482, 0.8964], ["N", 0.1671, 0.8401, 0.6688], ["O", 0.7083, 0.0403, 0.8135]]}, "definitions": "The barrier for holes is the channel's valence edge less the insulator's, and that for electrons is the insulator's conduction edge less the channel's. By our own rule, the glass's valence edge passes over one filled level for every 20 anions, which in oxides usually puts it 0.2 to 0.7 eV under the highest, and with nitrogen can put it further. Its conduction edge passes over up to as many empty levels that are spread over fewer than ten atoms.", "run_times": ["r²SCAN and HSE06 on the channel's crystal (8 atoms): 8 s on 16 vCPUs (Intel Xeon).", "melt, quench and vibrations of the glass with PET-MAD, 6 runs (161 atoms): 1,662 to 3,516 s each on 4 vCPUs (AMD EPYC, Intel Xeon).", "r²SCAN relaxation of the glass in the DFT code, 6 runs (161 atoms): 75 to 212 s each on 16 vCPUs (AMD EPYC).", "levels of the glass in the DFT code, once with HSE06 and twice with dielectric-dependent PBE0, 6 runs (161 atoms): 147 to 275 s each on 16 vCPUs (AMD EPYC).", "melt and quench of the insulator on the channel with PET-MAD, 10 runs (330 atoms): 1,388 to 2,759 s each on 16 vCPUs (AMD EPYC).", "r²SCAN relaxation of the stack in the DFT code, 10 runs (426 atoms): 173 to 332 s each on 16 vCPUs (Intel Xeon)."]}